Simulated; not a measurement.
{"formula": "Pr3NS3", "space_group": "Pnma", "property": "surface energy and band edges", "of": {"face": "(1 0 0)", "termination": "S, with Pr at 0.10 Å beneath it as cut"}, "method": {"name": "r²SCAN on a slab, with HSE06 for the band edges that are marked so", "program": "our DFT code", "known_error": "In our tests on ten faces, ionisation energies were on average 0.4 eV off in HSE06 and 0.8 in r²SCAN, and up to 1.1 and 1.7 too low (MgO), and seven faces' affinities 0.3 and 0.4 eV off on average, and up to 0.9 and 1.2; the surface energy is untested."}, "notes": ["The band edges leave out the 4f levels of Pr, which may really lie in the gap and set the ionisation energy or the affinity.", "The slab is bare and stoichiometric. A learned potential (PET-OMat) chose its cut and starting positions, from which r²SCAN relaxed it, with its middle held. A reconstruction may have been missed.", "The remaining notes are on the crystal's structure and ground state.", "Pr is calculated as trivalent, with its 4f electrons held in the core, so their moment and levels are left out. Its PAW file is pslibrary's, regenerated with an added f projector that was set by agreement with VASP.", "The gap in r²SCAN is typically 20 to 30% too narrow, by our tests."], "values": {"surface_energy_J_per_m2": 0.48, "ionisation_energy_eV": 4.92, "electron_affinity_eV": 3.43, "ionisation_energy_hse06_eV": 5.24, "electron_affinity_hse06_eV": 3.26, "gap_at_face_eV": 1.49, "tensile_surface_stress_averaged_over_directions_N_per_m": 1.0, "outer_atoms_move_out_from_slab_middle_A": {"S": 0.07}}, "structure": {"cell": {"a": 12.35, "b": 4.074, "c": 13.266}, "sites": [["Pr", "4c", 0.0417, 0.25, 0.1489], ["Pr", "4c", 0.0823, 0.25, 0.6276], ["Pr", "4c", 0.2215, 0.25, 0.8664], ["N", "4c", 0.0456, 0.25, 0.7979], ["S", "4c", 0.0825, 0.25, 0.3931], ["S", "4c", 0.2705, 0.25, 0.1974], ["S", "4c", 0.3615, 0.25, 0.4958]], "relaxed_in": "r²SCAN", "starting_structure": "a calculated one from the Materials Project", "slab": {"atoms": 56, "thickness_A": 24.7, "surface_cell": {"a": 4.07, "b": 13.27, "gamma": 90.0}}}, "ground_state": {"method": "r²SCAN", "program": "our DFT code", "energy_above_hull_meV_per_atom": 0, "magnetic_order_without_4f_moments": "none"}, "notes_on_the_results": {"notes": ["The cut breaks 11.1 Pr–S (2.90 to 3.18 Å) bonds per nm², besides 3.7 Pr–S (3.87 Å) contacts, for the two new faces together."]}, "run_times": {"this_property": ["The learned potential PET-OMat, first guess at the structure, which DFT may not use (28 atoms): 8 s on 4 vCPUs (Intel Xeon).", "The learned potential PET-OMat, screening and relaxations of candidate slabs, 3 runs (at most 128 atoms): from 41 s (1 face) to 10 min (15 faces) on 16 vCPUs (AMD EPYC), summing to 13 min.", "Our DFT code, r²SCAN relaxation in a fixed cell, 6 runs (cell with vacuum): from 15 s (28 atoms, 8 k-points, 4 steps) to 89 s (56 atoms, 8 k-points, 6 steps) on 16 vCPUs, summing to 4.8 min.", "Our DFT code, r²SCAN single point, 7 runs (28 atoms): from 19 s (3 k-points, cell with vacuum) to 57 s (10 k-points, cell with vacuum) on 4 vCPUs (Intel Xeon), summing to 4.1 min.", "Our DFT code, r²SCAN single point, 5 runs (cell with vacuum): from 15 s (56 atoms, 3 k-points) to 32 s (84 atoms, 10 k-points) on 16 vCPUs, summing to 2.2 min.", "Our DFT code, r²SCAN single point with band energies, 3 runs (10 k-points, cell with vacuum): from 42 s to 2.4 min (both of those: 56 atoms, bands at 21 k-points) on 16 vCPUs, summing to 4.5 min.", "Our DFT code, r²SCAN single point with band energies, 2 runs (28 atoms, bands at 1 k-point): 23 s (12 k-points) and 28 s (24 k-points) on 4 vCPUs (Intel Xeon).", "Our DFT code, HSE06 single point with band energies (28 atoms, 24 k-points, bands at 1 k-point): 5.3 min on 32 vCPUs (Intel Xeon).", "Our DFT code, HSE06 single point, 3 runs (3 k-points, cell with vacuum): from 3.1 min (28 atoms) to 46 min (56 atoms) on 16 vCPUs (Intel Xeon), summing to 54 min.", "Together these used 24 vCPU-hours.", "These runs were for 3 cuts of its faces together."]}}